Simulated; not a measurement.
{"series": "XPS lines: the O vacancy in a stack of amorphous Al₂O₃ on amorphous InGaZnO₄, by its depth at interface 2, amorphous InGaZnO₄ over amorphous Al₂O₃", "what_changes": "its depth. The atom with the hole differs too, as each member says", "about": "These values are gathered from the members' own records, and the series may have further members that aren't given here. A pair of members is compared in the methods that have both. The methods disagree on it if two put it in opposite orders, each by more than any stated margin, and it's otherwise too close to tell if one is within that margin. Signs are counted likewise. A percentage is null where the mean size is within the margin. Agreement between methods doesn't show that they're right.", "quantities": [{"quantity": "the change that the defect makes in an atom's O 1s binding energy, in eV, with the defect in charge +2", "methods_and_checks": ["XPS binding energies by ΔSCF in VASP 6.6.1, with plane waves to 420 eV and PAW potentials, in the screened hybrid HSE06, the meta-GGA r²SCAN and the GGA PBEsol, each self-consistent. A binding energy is the total energy with one core electron taken from one atom, less the ground state's, with the atoms held. The valence electrons relax about the hole. The hole is spherical and has no spin, and the other core electrons are frozen, so there are no multiplets, spin–orbit splittings, satellites or widths. The structures were relaxed beforehand in our DFT code's HSE06. The runs have the one k-point (¼, ¼, ¼). The electron leaves the cell, and the hole's periodic images are removed by this study's own solution of Komsa and Pasquarello's model, with the layers' calculated optical permittivities. That leaves a lone hole at its nearest interface, with the thick layer on each side going on for ever, and with any layer of under 8.5 Å between them as it is. No layer has free carriers. The defect has the lowest form that a search found near its site, from starts that were built by rule or proposed by learned potentials. It's named as it was built, and its bonds show what it became. Only a few of the added and near atoms have a hole. Most near ones were picked for a bond to an added atom or for the largest change of their potential in our DFT code, so they aren't typical. Each charge has the spin that a search for lower electronic states found in our DFT code, and keeps it with the hole. Of the charges that stayed at the defect, those given are up to three that HSE06 has lowest as the Fermi level crosses the upper half of the gap of amorphous InGaZnO₄, with the one at its top, and the neutral one of a bare O vacancy. None under −4 was tried, and those over +4 only for some impurities and added protons. The defect's own images are removed by that model too, with static permittivities, and its cell is lined up with the clean stack at the far atoms. Each binding energy is calculated as a difference from the same line in a gas, and put on an absolute scale by the measured O 1s at 539.9 eV in H₂O (as given in Huang, J. Chem. Theory Comput., 20, 7990, 2024). A shift uses no measured value. The valence edge of amorphous InGaZnO₄ is its bulk's, at the layer's middle in the clean stack, in each functional's own bands, and a crystal's includes spin–orbit coupling. Its distance from this cell's last filled level is our DFT code's, with r²SCAN's for PBEsol. A measurement from the Fermi level is higher by that level's height over the edge. Against measurements, this study's HSE06 values (r²SCAN's at metals) were off on average by 0.32 eV (28.4%) in 55 shifts of atoms at interfaces or defects (with the right sign in 50 of the 51 of 0.3 eV or more), 0.33 eV (12.1%) in 16 shifts between layers (with the right sign in 16 of the 16 of 0.3 eV or more) and 0.42 eV (42% of a typical shift of 1 eV) in 38 lines counted from another element's or from a metal's Fermi level. Our marks are 25% with nine right signs in ten for each of the first two groups, and 0.5 eV for the third. By those, the first misses. Without GeO₂'s values, whose miss led us to change Ge's PAW file, the first group was 0.29 eV (26.6%) off, and the first misses. 49 more measured values have no calculated one. A measured peak's assignment to a bonding is itself often inferred, and some were measured on another shell, as Ga's and Ge's 3d. Of the shifts in the first two groups, O's 12 were 0.50 eV (32.1%) off. As a test of the frozen core, HSE06's shifts between gas molecules were set against all-electron ΔSCF in PySCF: O 1s was, on average over 15 shifts, 0.02 eV (1%) off. Each value is one atom's, in one small model, and atoms of one bonding differ by a few tenths of an eV in a glass. The core is frozen but for the hole."], "members": [{"member": "a vacancy of O (built at O214), 0.4 Å into the amorphous Al₂O₃ from interface 2: O207, 4.1 Å from the defect's centre, with bonds to four Al", "note": "With the defect in charge +2, Al148 lies 1.7 Å from its own site in the clean stack; 20 bonds beyond the defect's own atoms have formed or broken, so the changes include a rearrangement of the stack. "}, {"member": "a vacancy of O (built at O214), 0.4 Å into the amorphous Al₂O₃ from interface 2: O222, 2.2 Å from the defect's centre, with bonds to three Al", "note": "With the defect in charge +2, Al148 lies 1.7 Å from its own site in the clean stack; 20 bonds beyond the defect's own atoms have formed or broken, so the changes include a rearrangement of the stack. "}, {"member": "a vacancy of O (built at O238), 3.9 Å into the amorphous InGaZnO₄ from interface 2: O116, 2.1 Å from the defect's centre, with bonds to two Ga and one Zn", "note": "With the defect in charge +2, 28 bonds beyond the defect's own atoms have formed or broken, so the changes include a rearrangement of the stack; the far atoms' levels scatter by up to 0.18 eV about the model of its charge (18% of a shift of 1 eV), so the correction and line-up that all its values share are less sure.", "HSE06": 1.15, "r²SCAN": 1.11, "PBEsol": 1.04}, {"member": "a vacancy of O (built at O238), 3.9 Å into the amorphous InGaZnO₄ from interface 2: O131, 1.8 Å from the defect's centre, with bonds to two Ga and two Zn", "note": "With the defect in charge +2, 28 bonds beyond the defect's own atoms have formed or broken, so the changes include a rearrangement of the stack; the far atoms' levels scatter by up to 0.18 eV about the model of its charge (18% of a shift of 1 eV), so the correction and line-up that all its values share are less sure.", "HSE06": 0.57, "r²SCAN": 0.56, "PBEsol": 0.55}]}, {"quantity": "the change that the defect makes in an atom's O 1s binding energy, in eV, with the defect in charge 0", "methods_and_checks": ["XPS binding energies by ΔSCF in VASP 6.6.1, with plane waves to 420 eV and PAW potentials, in the screened hybrid HSE06, the meta-GGA r²SCAN and the GGA PBEsol, each self-consistent. A binding energy is the total energy with one core electron taken from one atom, less the ground state's, with the atoms held. The valence electrons relax about the hole. The hole is spherical and has no spin, and the other core electrons are frozen, so there are no multiplets, spin–orbit splittings, satellites or widths. The structures were relaxed beforehand in our DFT code's HSE06. The runs have the one k-point (¼, ¼, ¼). The electron leaves the cell, and the hole's periodic images are removed by this study's own solution of Komsa and Pasquarello's model, with the layers' calculated optical permittivities. That leaves a lone hole at its nearest interface, with the thick layer on each side going on for ever, and with any layer of under 8.5 Å between them as it is. No layer has free carriers. The defect has the lowest form that a search found near its site, from starts that were built by rule or proposed by learned potentials. It's named as it was built, and its bonds show what it became. Only a few of the added and near atoms have a hole. Most near ones were picked for a bond to an added atom or for the largest change of their potential in our DFT code, so they aren't typical. Each charge has the spin that a search for lower electronic states found in our DFT code, and keeps it with the hole. Of the charges that stayed at the defect, those given are up to three that HSE06 has lowest as the Fermi level crosses the upper half of the gap of amorphous InGaZnO₄, with the one at its top, and the neutral one of a bare O vacancy. None under −4 was tried, and those over +4 only for some impurities and added protons. The defect's own images are removed by that model too, with static permittivities, and its cell is lined up with the clean stack at the far atoms. Each binding energy is calculated as a difference from the same line in a gas, and put on an absolute scale by the measured O 1s at 539.9 eV in H₂O (as given in Huang, J. Chem. Theory Comput., 20, 7990, 2024). A shift uses no measured value. The valence edge of amorphous InGaZnO₄ is its bulk's, at the layer's middle in the clean stack, in each functional's own bands, and a crystal's includes spin–orbit coupling. Its distance from this cell's last filled level is our DFT code's, with r²SCAN's for PBEsol. A measurement from the Fermi level is higher by that level's height over the edge. Against measurements, this study's HSE06 values (r²SCAN's at metals) were off on average by 0.32 eV (28.4%) in 55 shifts of atoms at interfaces or defects (with the right sign in 50 of the 51 of 0.3 eV or more), 0.33 eV (12.1%) in 16 shifts between layers (with the right sign in 16 of the 16 of 0.3 eV or more) and 0.42 eV (42% of a typical shift of 1 eV) in 38 lines counted from another element's or from a metal's Fermi level. Our marks are 25% with nine right signs in ten for each of the first two groups, and 0.5 eV for the third. By those, the first misses. Without GeO₂'s values, whose miss led us to change Ge's PAW file, the first group was 0.29 eV (26.6%) off, and the first misses. 49 more measured values have no calculated one. A measured peak's assignment to a bonding is itself often inferred, and some were measured on another shell, as Ga's and Ge's 3d. Of the shifts in the first two groups, O's 12 were 0.50 eV (32.1%) off. As a test of the frozen core, HSE06's shifts between gas molecules were set against all-electron ΔSCF in PySCF: O 1s was, on average over 15 shifts, 0.02 eV (1%) off. Each value is one atom's, in one small model, and atoms of one bonding differ by a few tenths of an eV in a glass. The core is frozen but for the hole."], "members": [{"member": "a vacancy of O (built at O214), 0.4 Å into the amorphous Al₂O₃ from interface 2: O207, 4.3 Å from the defect's centre, with bonds to three Al", "note": "With the defect in charge 0, 5 bonds beyond the defect's own atoms have formed or broken, so the changes include a rearrangement of the stack. ", "HSE06": -0.1, "r²SCAN": -0.09, "PBEsol": -0.06}, {"member": "a vacancy of O (built at O214), 0.4 Å into the amorphous Al₂O₃ from interface 2: O222, 2.2 Å from the defect's centre, with bonds to two Al", "note": "With the defect in charge 0, 5 bonds beyond the defect's own atoms have formed or broken, so the changes include a rearrangement of the stack. Going by the potential at this atom in our DFT code's HSE06, a cell of twice the area would add -0.13 eV to its line.", "r²SCAN": -0.8}, {"member": "a vacancy of O (built at O238), 3.9 Å into the amorphous InGaZnO₄ from interface 2: O116, 2.7 Å from the defect's centre, with bonds to one Ga, one In and one Zn", "note": "With the defect in charge 0, 5 bonds beyond the defect's own atoms have formed or broken, so the changes include a rearrangement of the stack.", "HSE06": 0.05, "r²SCAN": 0.07}, {"member": "a vacancy of O (built at O238), 3.9 Å into the amorphous InGaZnO₄ from interface 2: O131, 2.4 Å from the defect's centre, with bonds to two Ga, one In and one Zn", "note": "With the defect in charge 0, 5 bonds beyond the defect's own atoms have formed or broken, so the changes include a rearrangement of the stack.", "PBEsol": -0.08}]}]}